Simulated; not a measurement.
{"formula": "BaY2S4", "space_group": "Pnma", "property": "relaxed structure and formation energy", "method": {"name": "r²SCAN+rVV10", "program": "dft", "known_error": "On compounds with a large volume per atom in our tests, it missed measured formation enthalpies by 0.06 eV per atom and volumes by 1.7% on average. Its competing phases and elements may have used any of our builds. Put on one zero, their energies agreed within 0.13 meV per atom in nine of ten, but about one magnetic run in fifty ended in another state."}, "notes": ["A learned potential took the relaxation's first steps, and DFT finished it. No distortion of lower symmetry was looked for, except any that an order of spins or orbitals brings, so the crystal may be unstable against one.", "The hull is built from a list of measured and predicted phases of these elements, in the same method. Most of those were relaxed by a learned potential and then loosely by DFT, which in a few left the potential's cell as it was.", "In our tests the cohesive energies of 22 transition metals missed by 0.4 eV per atom on average, and a compound carries its elements' errors in proportion.", "A label such as Y1 counts that element's sites, in the structure's order.", "The formation energy is relative to bcc Ba, hcp Y (ferromagnetic in r²SCAN+rVV10, unlike the real metal; the moments lower that metal by about 40 meV per Y atom) and orthorhombic S₈.", "The gap in r²SCAN+rVV10 is typically 20 to 30% too narrow, by our tests."], "values": {"formation_energy_eV_per_atom": -2.511, "energy_above_hull_meV_per_atom": 0, "cohesive_energy_eV_per_atom": 5.83, "band_gap_eV": 2.09, "gap_is_direct": true, "least_direct_gap_eV": 2.09, "density_g_per_cm3": 4.13, "volume_Å3_per_atom": 25.49, "magnetic_order": "none", "dimensions_of_bonding": 3, "is_polar": false, "nearest_neighbours_Å": {"Y–S": 2.7, "Ba–S": 3.18}, "neighbours": {"Ba": "8 S at 3.18 to 3.37 Å", "Y1 and Y2": "6 S at 2.70 to 2.77 Å [YS₆ octahedron, angles 83 to 105°]", "S1 and S3": "3 Y at 2.70 to 2.77 Å and 2 Ba at 3.18 to 3.19 Å", "S2": "3 Y at 2.76 Å and 2 Ba at 3.26 Å", "S4": "3 Y (2 at 2.71 and 1 at 2.76 Å) and 2 Ba at 3.33 and 3.37 Å"}, "shortest_distances_of_other_pairs_Å": {"Ba–Y": 3.96}, "lowest_mixture_of_other_formulas": [{"formula": "Y2S3", "space_group": "Pnma", "share_of_atoms": 0.714, "formation_energy_eV_per_atom": -2.427, "structure_is_from": "the Materials Project"}, {"formula": "BaS", "space_group": "Fm-3m", "share_of_atoms": 0.286, "formation_energy_eV_per_atom": -2.448, "structure_is_from": "the Materials Project"}], "energy_above_that_mixture_meV_per_atom": -78}, "measured": ["Measured: density 4.1 g/cm³ (CaFe2O4 type, pycnometry)."], "structure": {"cell": {"a": 12.217, "b": 4.031, "c": 14.492}, "sites": [["Ba", "4c", 0.2424, 0.25, 0.1618], ["Y", "4c", 0.0678, 0.25, 0.3916], ["Y", "4c", 0.0788, 0.25, 0.8984], ["S", "4c", 0.0818, 0.25, 0.5774], ["S", "4c", 0.2925, 0.25, 0.8358], ["S", "4c", 0.3748, 0.25, 0.5234], ["S", "4c", 0.478, 0.25, 0.283]], "relaxed_in": "r²SCAN+rVV10", "before_relaxation": {"source": "a calculated one from the Materials Project", "space_group": "Pnma", "cell": {"a": 12.302, "b": 4.052, "c": 14.563}, "sites": [["Ba", "4c", 0.2423, 0.25, 0.1617], ["Y", "4c", 0.0672, 0.25, 0.3912], ["Y", "4c", 0.0788, 0.25, 0.8983], ["S", "4c", 0.0808, 0.25, 0.5767], ["S", "4c", 0.2928, 0.25, 0.8369], ["S", "4c", 0.3762, 0.25, 0.5229], ["S", "4c", 0.4777, 0.25, 0.2831]]}}, "notes_on_the_results": {"notes": ["Through its 8 S, Ba shares faces with 2 Ba and 2 Y, edges with 5 Y, and corners with 2 Ba and 8 Y. Through its 6 S, Y1 shares faces with 2 Ba, edges with 4 Y, and corners with 6 Ba and 4 Y (Y–S–Y 119 to 132°). Through its 6 S, Y2 shares edges with 5 Ba and 4 Y, and corners with 2 Ba and 4 Y (Y–S–Y 119 to 132°).", "The Y₂S₃ in the mixture lies 10 meV per atom below a measured form, which is in space group P2_1/m (COD 4030479).", "Learned potentials relaxed some other structures of this formula and put them higher, and DFT didn't calculate them. The nearest is in space group I4_1/amd, and is estimated to lie about 120 meV per atom higher.", "The relaxed crystal is itself among the listed phases, one from the Materials Project, and the Materials Project or the COD lists a sample in its space group.", "No moments survive from a start with parallel spins.", "The band gap is direct, at Γ."]}, "run_times": {"relaxation_and_ground_state": ["r²SCAN+rVV10 single point, 2 runs (28 atoms): 14 s (12 k-points, spin-polarised) and 15 s (81 k-points) on 16 vCPUs.", "r²SCAN+rVV10 relaxation (28 atoms, 12 k-points, 5 steps): 13 s on 16 vCPUs (AMD EPYC).", "r²SCAN+rVV10 single point with band energies (28 atoms, 12 k-points, bands at 45 k-points): 19 s on 16 vCPUs (Intel Xeon).", "r²SCAN+rVV10 single point with band energies (28 atoms, 12 k-points, bands at 4 k-points): 13 s on 4 vCPUs (AMD EPYC).", "Together these used 17 vCPU-minutes."]}}